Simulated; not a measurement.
{"formula": "CsTlSb", "space_group": "P-1", "property": "optical response and colour of a metal", "method": {"name": "r²SCAN+rVV10", "program": "dft", "known_error": "In our tests on 21 metals, its reflectance near 633 nm missed the measured one by 4 percentage points in the median, but by 19 to 28 in copper, TiN and AuAl₂, and in an earlier test by 38 in VN."}, "notes": ["The spectrum is that of independent particles, without local fields or spin–orbit coupling. The free electrons' damping isn't calculated, but taken as 0.1 eV. The transitions between bands are smeared by 0.1 eV, and their lifetimes, which would smooth peaks and dips, are left out.", "A reflectance is a flat surface's at normal incidence, and the colour is that of its mirror reflection in daylight. They and ε are means over polarisations. The film is free-standing and has that mean ε, and the sunlight is AM1.5G. The sphere is far smaller than the wavelength, and a value for a range is a mean over photon energy. The dip is the lowest clear local minimum from 390 to 750 nm, and its place is only rough."], "caution": "The crystal's structure or ground state is in some doubt; see the notes after the results.", "structure": {"cell": {"a": 4.803, "b": 7.787, "c": 7.754, "alpha": 115.16, "beta": 107.07, "gamma": 92.05}, "sites": [["Cs", "2i", 0.1565, 0.1276, 0.3166], ["Tl", "2i", 0.1307, 0.5845, 0.2614], ["Sb", "2i", 0.4803, 0.6909, 0.0205]], "relaxed_in": "r²SCAN+rVV10", "starting_structure": "a calculated one from the Alexandria database"}, "values": {"unscreened_plasma_energy_of_free_electrons_eV": null, "polarisation_of_plasmon_and_onset": "none, as they are those of the mean ε", "lowest_plasmon_eV": null, "interband_onset_eV": null, "reflectance_percent": {"450 nm": 43, "550 nm": 35, "633 nm": 32, "650 nm": 32}, "permittivity_at_633_nm": {"ε1": 11, "ε2": 5.1}, "dip_in_reflectance": {"wavelength_nm": 700, "reflectance_percent": 31}, "interband_ε2": {"0.5 eV": 2.9, "0.75 eV": 6.8, "1 eV": 11, "1.25 eV": 7.7, "1.5 eV": 5.4, "2 eV": 5.4, "3 eV": 14, "5 eV": 4.6}, "colour_CIELAB": {"L*": 66, "a*": 1, "b*": -9, "C*": 9}, "sunlight_absorbed_by_an_opaque_piece_percent": 64, "daylight_through_a_10_nm_film_percent": 45, "width_of_hyperbolic_range_eV": 0.0, "absorption_of_a_small_sphere_in_water_um2_per_um3": {"400 to 700 nm": 7.5, "700 to 1350 nm": 3.5}, "mean_interband_ε2_from_800_to_2500_nm": 7.2}, "ground_state": {"method": "r²SCAN+rVV10", "program": "dft", "energy_above_hull_meV_per_atom": 34, "magnetic_order": "none"}, "notes_on_the_results": {"notes": ["In this method it is a semimetal, whose few free carriers depend on how the Fermi level is smeared. Their plasma energy comes out about 0.4 eV (0.6 at 5° from a, 0.3 at 22° from b and 0.2 at 50° from c), which is too rough to count as a value, and the plasmon gets none either.", "Up to 8 eV, the mean ε₂ of the transitions between bands has local peaks of 11 at 1.0 eV and 15 at 3.0 eV. It is already over 1 at 0.3 eV, the lowest energy that is looked at, so no onset is given.", "At 633 nm, depending on the polarisation, the reflectance runs from 30 to 35%, a contrast of 5 points.", "The absorption of a small sphere of it in water has no strong, clear peak between 0.5 and 5 eV, but rises to 115 μm² per μm³ by 5 eV. The sphere's plasmon needs ε₁ near −3.5 and a small ε₂.", "From 2.92 eV to 4.10 eV, ε₁ is negative for one polarisation and positive for another, and that is the widest of several such stretches. But to count as hyperbolic it has to be larger in size than ε₂ in both, and no such range is 0.05 eV wide. Within that stretch it comes nearest at 3.45 eV, where ε is −7.0 + 12i at 6° from a and 10 + 17i at 4° from b.", "The remaining notes are on the crystal's structure and ground state.", "The crystal lies 34 meV per atom above another structure of this formula, one built by analogy with a form of RbTlSb, in space group C2/m.", "The ground state's bands, in r²SCAN+rVV10, touch or overlap only slightly, and that functional can close a real gap."]}, "run_times": {"this_property": ["r²SCAN+rVV10 single point with independent-particle optics (6 atoms, 288 k-points, 144-point k-mesh for the optics, 102 bands, k·p interpolation between the k-points): 25 s on 16 vCPUs (AMD EPYC)."]}}